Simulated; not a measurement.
{"material": "Tl(0001) on SiO₂(0001) (quartz structure)", "family": "metal films on oxides and halides", "design": {"metal": "Tl(0001)", "substrate": "SiO2(0001)"}, "interface": "Tl(0001) on SiO₂(0001) (quartz structure)", "metal_structure": "hcp", "model": "A clean film on a clean face, at 0 K. It is strained to a common cell with at least six of its atoms to a layer, and never to a smaller one or a multiple of that, even where the two lattices match, so it usually meets the face at many different sites. The work of adhesion is the work to part them, or twice the metal's surface energy if that is less. The contact angle follows from it by the Young–Dupré equation.", "method": "r²SCAN+rVV10 with PAW, in the DFT code. The learned potential PET-MAD searched for the face's reconstruction and the film's placing, and DFT relaxed the lowest that it found, with the ceramic's lower half held and the film's outer layers rigid. There is no dipole correction. The metal's surface energy is for the film's own strain, by r²SCAN+rVV10, with its own PAW datasets and a smooth cutoff centred on 300 eV. The crystal was strained in the plane as the film is, and its planes' spacing was relaxed. A slab of eight such planes, with one cell in the plane and so no room to reconstruct, was relaxed, and counted from that crystal. With no strain that method gives 0.46 J/m², against 0.47 at 450 eV in the DFT code. Each material's crystal and the ceramic's surface energy were calculated once beforehand, and aren't among this design's timed runs. The crystals are from the DFT code, and a surface energy whose method isn't given above is from the DFT code.", "check_against_measurements": {"summary": "The work of adhesion was compared with published wetting, mostly read at second hand (Harding 1970, Ogino 1973, Li 1992, Gladkikh 2015, and others). Nearly all is of liquid drops, whose works were divided by 0.78, the median ratio of the liquids' measured tensions to the calculated surface energies. On 46 pairs, changes were 0.73 J/m² off, against 0.84 for predicting none, but changes of substrate alone were no better than predicting none, and Fe, Co and Ni on silica came out about 1 J/m² too low. So the least change is supported only for a change of metal. A single contact angle, fitted to all pairs, does better, at 0.60. Pairs that reacted in the laboratory were left out, though some are allowed here, such as Ti on MgO. The angle was not scored, and the height and the barrier are unchecked. Three pairs that were found later, on Y₂O₃ and BaTiO₃, were missed by 0.4 to 0.6 J/m², and leave those figures nearly as they are. Only 16 of the listed crystals were compared, so the rest are unchecked, as are films of Sb, Bi and compounds.", "properties": {"work of adhesion": {"bar": "missed, with an error in a change of 0.73 J/m² where at most 0.45 was allowed, and 73% of signs right where 80% were needed", "least_change_taken_as_resolved": "0.8 J/m²"}}, "failed": {"a work of adhesion's change between two substrates": "an error in a change of 0.68 J/m², against a bar of 0.45 and 0.60 for predicting no change"}}, "caution": "Some of these results are doubtful; see the notes after them.", "work_of_adhesion_J_per_m2": 0.24, "work_to_part_J_per_m2": 0.24, "work_to_part_before_sides_relax_J_per_m2": 0.24, "work_to_part_by_PET_MAD_J_per_m2": 0.26, "given_back_as_sides_relax_J_per_m2": {"film": 0.0, "ceramic": 0.0}, "contact_angle_degrees": 120, "metal_surface_energy_J_per_m2": 0.49, "ceramic_surface_energy_mean_of_both_faces_J_per_m2": 0.79, "first_layer_above_highest_ceramic_atom_angstrom": 3.28, "first_layer_to_nearest_ceramic_atom": {"Tl–O": {"least_angstrom": 3.33, "mean_angstrom": 3.55, "film_atoms": 13, "film_atoms_near_the_least": 12, "near_means_within_angstrom": 0.35}, "Tl–Si": {"least_angstrom": 3.94, "mean_angstrom": 4.17, "film_atoms": 13, "film_atoms_near_the_least": 10, "near_means_within_angstrom": 0.35}}, "in_the_top_angstrom_of_a_cell_of_the_bare_face": "3 O and 2 Si", "area_angstrom2": 143.9, "film_principal_strains": [0.0248, 0.0248], "angle_as_laid_between_film_shortest_in_plane_bond_and_face_shortest_repeat_degrees": 5.2, "k_mesh": [2, 2, 1], "electron_barrier_with_HSE06_edges_eV": 1.51, "ceramic_HSE06_gap_on_its_mesh_eV": 7.91, "barrier_range_over_the_middle_atoms_eV": 0.09, "barrier_definition": "The bulk's HSE06 conduction edge, lined up on the electrostatic potential at the slab's middle atoms, less the slab's r²SCAN+rVV10 Fermi level. The range is the span of those atoms' line-ups. That span is between single sites of a thin, relaxed slab, and isn't the mean's error. In 173 test designs the innermost atoms alone moved the mean by at most about 0.25 eV.", "structure_relaxed_by_PET_MAD": {"cell_angstrom": [[2.436, -12.66, 0.0], [12.182, -4.22, 0.0], [0.0, 0.0, 36.098]], "elements": ["O", "O", "O", "O", "O", "O", "O", "Si", "Si", "Si", "Si", "Si", "Si", "Si", "O", "O", "O", "O", "O", "O", "O", "O", "O", "O", "O", "O", "O", "O", "Si", "Si", "Si", "Si", "Si", "Si", "Si", "O", "O", "O", "O", "O", "O", "O", "O", "O", "O", "O", "O", "O", "O", "Si", "Si", "Si", "Si", "Si", "Si", "Si", "O", "O", "O", "O", "O", "O", "O", "O", "O", "O", "O", "O", "O", "O", "Si", "Si", "Si", "Si", "Si", "Si", "Si", "O", "O", "O", "O", "O", "O", "O", "O", "O", "O", "O", "O", "O", "O", "Si", "Si", "Si", "Si", "Si", "Si", "Si", "O", "O", "O", "O", "O", "O", "O", "O", "O", "O", "O", "O", "O", "O", "Si", "Si", "Si", "Si", "Si", "Si", "Si", "O", "O", "O", "O", "O", "O", "O", "O", "O", "O", "O", "O", "O", "O", "Si", "Si", "Si", "Si", "Si", "Si", "Si", "O", "O", "O", "O", "O", "O", "O", "O", "O", "O", "O", "O", "O", "O", "Si", "Si", "Si", "Si", "Si", "Si", "Si", "O", "O", "O", "O", "O", "O", "O", "O", "O", "O", "O", "O", "O", "O", "Si", "Si", "Si", "Si", "Si", "Si", "Si", "O", "O", "O", "O", "O", "O", "O", "Tl", "Tl", "Tl", "Tl", "Tl", "Tl", "Tl", "Tl", "Tl", "Tl", "Tl", "Tl", "Tl", "Tl", "Tl", "Tl", "Tl", "Tl", "Tl", "Tl", "Tl", "Tl", "Tl", "Tl", "Tl", "Tl", "Tl", "Tl", "Tl", "Tl", "Tl", "Tl", "Tl", "Tl", "Tl", "Tl", "Tl", "Tl", "Tl", "Tl", "Tl", "Tl", "Tl", "Tl", "Tl", "Tl", "Tl", "Tl", "Tl", "Tl", "Tl", "Tl"], "positions_angstrom": [[11.592, -14.593, 5.584], [4.283, -1.933, 5.584], [9.156, -10.373, 5.584], [4.283, -10.373, 5.584], [6.72, -6.153, 5.584], [1.847, -6.153, 5.584], [11.592, -6.153, 5.584], [11.003, -13.206, 6.124], [6.13, -13.206, 6.124], [8.566, -8.987, 6.124], [3.694, -8.987, 6.124], [6.13, -4.767, 6.124], [1.257, -4.767, 6.124], [11.003, -4.767, 6.124], [7.093, -11.983, 5.731], [14.402, -16.203, 5.731], [4.657, -7.763, 5.731], [11.966, -11.983, 5.731], [2.22, -3.543, 5.731], [9.53, -7.763, 5.731], [7.093, -3.543, 5.731], [9.54, -12.94, 5.5], [4.667, -12.94, 5.5], [7.104, -8.72, 5.5], [2.231, -8.72, 5.5], [4.667, -4.5, 5.5], [11.976, -8.72, 5.5], [9.54, -4.5, 5.5], [8.628, -11.783, 6.151], [3.755, -11.783, 6.151], [6.191, -7.563, 6.151], [13.5, -11.783, 6.151], [3.755, -3.343, 6.151], [11.064, -7.563, 6.151], [8.628, -3.343, 6.151], [8.422, -9.103, 7.738], [3.549, -9.103, 7.738], [5.986, -4.883, 7.738], [1.113, -4.883, 7.738], [5.986, -13.323, 7.738], [10.858, -4.883, 7.738], [10.858, -13.323, 7.738], [8.759, -11.835, 7.778], [3.887, -11.835, 7.778], [6.323, -7.615, 7.778], [13.632, -11.835, 7.778], [3.887, -3.395, 7.778], [11.196, -7.615, 7.778], [8.759, -3.395, 7.778], [9.679, -12.791, 8.711], [4.807, -12.791, 8.711], [7.243, -8.571, 8.711], [2.37, -8.571, 8.711], [4.807, -4.351, 8.711], [12.116, -8.571, 8.711], [9.679, -4.351, 8.711], [6.28, -9.734, 9.27], [13.589, -13.954, 9.27], [3.844, -5.514, 9.27], [11.153, -9.734, 9.27], [1.407, -1.294, 9.27], [8.716, -5.514, 9.27], [8.716, -13.954, 9.27], [10.385, -12.103, 9.984], [5.512, -12.103, 9.984], [7.949, -7.883, 9.984], [3.076, -7.883, 9.984], [5.512, -3.663, 9.984], [12.821, -7.883, 9.984], [10.385, -3.663, 9.984], [11.044, -10.738, 10.525], [6.171, -10.738, 10.525], [8.608, -6.518, 10.525], [3.735, -6.518, 10.525], [6.171, -2.298, 10.525], [1.298, -2.298, 10.525], [13.48, -14.958, 10.525], [7.65, -10.957, 11.128], [2.777, -10.957, 11.128], [5.214, -6.737, 11.128], [12.523, -10.957, 11.128], [2.777, -2.517, 11.128], [10.086, -6.737, 11.128], [10.086, -15.177, 11.128], [10.094, -10.173, 11.708], [5.222, -10.173, 11.708], [7.658, -5.953, 11.708], [2.785, -5.953, 11.708], [7.658, -14.393, 11.708], [0.349, -1.733, 11.708], [12.531, -14.393, 11.708], [8.615, -10.398, 12.306], [3.742, -10.398, 12.306], [6.178, -6.179, 12.306], [1.306, -6.179, 12.306], [3.742, -1.959, 12.306], [11.051, -6.179, 12.306], [11.051, -14.618, 12.306], [8.119, -9.001, 12.953], [3.247, -9.001, 12.952], [5.682, -4.782, 12.954], [12.992, -9.001, 12.953], [5.682, -13.22, 12.951], [10.555, -4.781, 12.953], [10.555, -13.222, 12.954], [8.626, -11.512, 13.495], [3.753, -11.512, 13.495], [6.189, -7.294, 13.494], [13.498, -11.513, 13.494], [3.752, -3.072, 13.495], [11.062, -7.293, 13.494], [8.624, -3.074, 13.494], [9.562, -12.672, 14.096], [4.69, -12.672, 14.093], [7.125, -8.452, 14.095], [2.252, -8.452, 14.093], [4.689, -4.232, 14.095], [11.998, -8.452, 14.095], [9.56, -4.233, 14.094], [6.274, -9.699, 14.674], [13.582, -13.919, 14.67], [3.835, -5.478, 14.673], [11.147, -9.699, 14.674], [1.402, -1.259, 14.672], [8.708, -5.479, 14.671], [8.706, -13.915, 14.676], [10.346, -12.069, 15.385], [5.473, -12.071, 15.383], [7.905, -7.848, 15.386], [3.032, -7.849, 15.385], [5.47, -3.628, 15.385], [12.779, -7.848, 15.385], [10.34, -3.629, 15.385], [10.882, -10.659, 15.922], [6.009, -10.661, 15.921], [8.443, -6.438, 15.921], [3.571, -6.438, 15.92], [6.006, -2.217, 15.922], [1.135, -2.218, 15.92], [13.316, -14.878, 15.918], [7.28, -10.989, 16.893], [2.408, -10.99, 16.886], [4.846, -6.77, 16.886], [12.154, -10.987, 16.894], [2.406, -2.549, 16.892], [9.717, -6.767, 16.889], [7.281, -2.545, 16.89], [9.84, -9.901, 16.922], [4.966, -9.906, 16.921], [7.405, -5.677, 16.923], [2.534, -5.68, 16.924], [7.402, -14.123, 16.926], [12.278, -5.676, 16.92], [12.279, -14.118, 16.921], [7.393, -11.068, 18.502], [2.521, -11.068, 18.495], [4.96, -6.85, 18.495], [12.266, -11.068, 18.503], [2.518, -2.629, 18.5], [9.832, -6.848, 18.497], [7.394, -2.625, 18.499], [5.944, -10.834, 19.189], [13.255, -15.056, 19.182], [3.514, -6.616, 19.185], [10.819, -10.832, 19.188], [1.069, -2.393, 19.185], [8.384, -6.611, 19.183], [5.947, -2.394, 19.188], [7.964, -12.496, 18.968], [3.097, -12.492, 18.966], [5.534, -8.277, 18.962], [12.843, -12.495, 18.969], [3.094, -4.054, 18.97], [10.404, -8.274, 18.964], [7.969, -4.051, 18.968], [7.412, -13.942, 18.524], [12.286, -5.496, 18.518], [4.978, -9.72, 18.518], [12.288, -13.937, 18.519], [2.546, -5.5, 18.522], [9.851, -9.719, 18.52], [7.414, -5.494, 18.521], [3.487, -9.917, 19.086], [10.8, -14.136, 19.088], [13.238, -9.921, 19.092], [8.362, -9.92, 19.09], [10.798, -5.696, 19.088], [5.926, -5.701, 19.09], [3.486, -1.482, 19.094], [16.477, -16.504, 22.281], [17.994, -19.733, 22.39], [21.508, -20.108, 22.389], [25.079, -20.426, 22.28], [19.422, -22.976, 22.375], [23.032, -23.328, 22.38], [14.447, -19.454, 22.356], [20.955, -26.211, 22.35], [24.527, -26.572, 22.447], [15.878, -22.697, 22.384], [20.027, -16.803, 22.392], [25.986, -29.853, 22.375], [17.385, -25.926, 22.294], [14.791, -15.328, 25.123], [16.296, -18.545, 25.156], [19.869, -18.89, 25.176], [23.433, -19.249, 25.16], [17.773, -21.8, 25.176], [21.337, -22.159, 25.181], [24.923, -22.473, 25.16], [19.261, -25.064, 25.154], [22.829, -25.393, 25.186], [26.414, -25.701, 25.19], [20.777, -28.299, 25.153], [24.36, -28.648, 25.187], [15.724, -24.751, 25.162], [16.482, -16.533, 27.84], [17.981, -19.78, 27.84], [21.542, -20.104, 27.84], [25.103, -20.429, 27.84], [19.48, -23.026, 27.84], [23.041, -23.35, 27.84], [14.42, -19.455, 27.84], [20.98, -26.272, 27.84], [24.54, -26.596, 27.84], [15.919, -22.701, 27.84], [20.042, -16.858, 27.84], [26.04, -29.842, 27.84], [17.419, -25.947, 27.84], [14.795, -15.343, 30.598], [16.294, -18.589, 30.598], [19.855, -18.914, 30.598], [23.416, -19.238, 30.598], [17.793, -21.835, 30.598], [21.354, -22.16, 30.598], [24.915, -22.485, 30.598], [19.293, -25.082, 30.598], [22.854, -25.406, 30.598], [26.414, -25.731, 30.598], [20.792, -28.328, 30.598], [24.353, -28.652, 30.598], [15.732, -24.757, 30.598]]}, "structure_relaxed_by_DFT": {"cell_angstrom": [[2.436, -12.66, 0.0], [12.182, -4.22, 0.0], [0.0, 0.0, 36.098]], "elements": ["O", "O", "O", "O", "O", "O", "O", "Si", "Si", "Si", "Si", "Si", "Si", "Si", "O", "O", "O", "O", "O", "O", "O", "O", "O", "O", "O", "O", "O", "O", "Si", "Si", "Si", "Si", "Si", "Si", "Si", "O", "O", "O", "O", "O", "O", "O", "O", "O", "O", "O", "O", "O", "O", "Si", "Si", "Si", "Si", "Si", "Si", "Si", "O", "O", "O", "O", "O", "O", "O", "O", "O", "O", "O", "O", "O", "O", "Si", "Si", "Si", "Si", "Si", "Si", "Si", "O", "O", "O", "O", "O", "O", "O", "O", "O", "O", "O", "O", "O", "O", "Si", "Si", "Si", "Si", "Si", "Si", "Si", "O", "O", "O", "O", "O", "O", "O", "O", "O", "O", "O", "O", "O", "O", "Si", "Si", "Si", "Si", "Si", "Si", "Si", "O", "O", "O", "O", "O", "O", "O", "O", "O", "O", "O", "O", "O", "O", "Si", "Si", "Si", "Si", "Si", "Si", "Si", "O", "O", "O", "O", "O", "O", "O", "O", "O", "O", "O", "O", "O", "O", "Si", "Si", "Si", "Si", "Si", "Si", "Si", "O", "O", "O", "O", "O", "O", "O", "O", "O", "O", "O", "O", "O", "O", "Si", "Si", "Si", "Si", "Si", "Si", "Si", "O", "O", "O", "O", "O", "O", "O", "Tl", "Tl", "Tl", "Tl", "Tl", "Tl", "Tl", "Tl", "Tl", "Tl", "Tl", "Tl", "Tl", "Tl", "Tl", "Tl", "Tl", "Tl", "Tl", "Tl", "Tl", "Tl", "Tl", "Tl", "Tl", "Tl", "Tl", "Tl", "Tl", "Tl", "Tl", "Tl", "Tl", "Tl", "Tl", "Tl", "Tl", "Tl", "Tl", "Tl", "Tl", "Tl", "Tl", "Tl", "Tl", "Tl", "Tl", "Tl", "Tl", "Tl", "Tl", "Tl"], "positions_angstrom": [[11.592, -14.593, 5.584], [4.283, -1.933, 5.584], [9.156, -10.373, 5.584], [4.283, -10.373, 5.584], [6.72, -6.153, 5.584], [1.847, -6.153, 5.584], [11.592, -6.153, 5.584], [11.003, -13.206, 6.124], [6.13, -13.206, 6.124], [8.566, -8.987, 6.124], [3.694, -8.987, 6.124], [6.13, -4.767, 6.124], [1.257, -4.767, 6.124], [11.003, -4.767, 6.124], [7.093, -11.983, 5.731], [14.402, -16.203, 5.731], [4.657, -7.763, 5.731], [11.966, -11.983, 5.731], [2.22, -3.543, 5.731], [9.53, -7.763, 5.731], [7.093, -3.543, 5.731], [9.54, -12.94, 5.5], [4.667, -12.94, 5.5], [7.104, -8.72, 5.5], [2.231, -8.72, 5.5], [4.667, -4.5, 5.5], [11.976, -8.72, 5.5], [9.54, -4.5, 5.5], [8.628, -11.783, 6.151], [3.755, -11.783, 6.151], [6.191, -7.563, 6.151], [13.5, -11.783, 6.151], [3.755, -3.343, 6.151], [11.064, -7.563, 6.151], [8.628, -3.343, 6.151], [8.422, -9.103, 7.738], [3.549, -9.103, 7.738], [5.986, -4.883, 7.738], [1.113, -4.883, 7.738], [5.986, -13.323, 7.738], [10.858, -4.883, 7.738], [10.858, -13.323, 7.738], [8.759, -11.835, 7.778], [3.887, -11.835, 7.778], [6.323, -7.615, 7.778], [13.632, -11.835, 7.778], [3.887, -3.395, 7.778], [11.196, -7.615, 7.778], [8.759, -3.395, 7.778], [9.679, -12.791, 8.711], [4.807, -12.791, 8.711], [7.243, -8.571, 8.711], [2.37, -8.571, 8.711], [4.807, -4.351, 8.711], [12.116, -8.571, 8.711], [9.679, -4.351, 8.711], [6.28, -9.734, 9.27], [13.589, -13.954, 9.27], [3.844, -5.514, 9.27], [11.153, -9.734, 9.27], [1.407, -1.294, 9.27], [8.716, -5.514, 9.27], [8.716, -13.954, 9.27], [10.385, -12.103, 9.984], [5.512, -12.103, 9.984], [7.949, -7.883, 9.984], [3.076, -7.883, 9.984], [5.512, -3.663, 9.984], [12.821, -7.883, 9.984], [10.385, -3.663, 9.984], [11.044, -10.738, 10.525], [6.171, -10.738, 10.525], [8.608, -6.518, 10.525], [3.735, -6.518, 10.525], [6.171, -2.298, 10.525], [1.298, -2.298, 10.525], [13.48, -14.958, 10.525], [7.65, -10.957, 11.128], [2.777, -10.957, 11.128], [5.214, -6.737, 11.128], [12.523, -10.957, 11.128], [2.777, -2.517, 11.128], [10.086, -6.737, 11.128], [10.086, -15.177, 11.128], [10.094, -10.173, 11.708], [5.222, -10.173, 11.708], [7.658, -5.953, 11.708], [2.785, -5.953, 11.708], [7.658, -14.393, 11.708], [0.349, -1.733, 11.708], [12.531, -14.393, 11.708], [8.615, -10.398, 12.306], [3.742, -10.398, 12.306], [6.178, -6.179, 12.306], [1.306, -6.179, 12.306], [3.742, -1.959, 12.306], [11.051, -6.179, 12.306], [11.051, -14.618, 12.306], [8.12, -8.992, 12.926], [3.247, -8.992, 12.925], [5.685, -4.771, 12.923], [12.993, -8.992, 12.926], [5.684, -13.212, 12.926], [10.558, -4.771, 12.925], [10.557, -13.212, 12.926], [8.621, -11.522, 13.474], [3.749, -11.522, 13.474], [6.185, -7.302, 13.475], [13.494, -11.523, 13.474], [3.749, -3.082, 13.474], [11.058, -7.302, 13.474], [8.622, -3.082, 13.474], [9.561, -12.68, 14.087], [4.688, -12.679, 14.088], [7.124, -8.459, 14.087], [2.252, -8.46, 14.087], [4.69, -4.24, 14.086], [11.997, -8.46, 14.088], [9.562, -4.24, 14.086], [6.275, -9.721, 14.617], [13.587, -13.943, 14.619], [3.844, -5.505, 14.616], [11.15, -9.722, 14.619], [1.404, -1.282, 14.62], [8.715, -5.504, 14.615], [8.714, -13.943, 14.618], [10.349, -12.074, 15.356], [5.478, -12.074, 15.356], [7.914, -7.855, 15.356], [3.041, -7.855, 15.356], [5.48, -3.636, 15.355], [12.786, -7.854, 15.357], [10.35, -3.634, 15.357], [10.894, -10.66, 15.901], [6.02, -10.659, 15.9], [8.458, -6.44, 15.899], [3.587, -6.441, 15.899], [6.021, -2.221, 15.9], [1.147, -2.22, 15.902], [13.33, -14.88, 15.901], [7.31, -10.978, 16.83], [2.436, -10.982, 16.834], [4.874, -6.765, 16.832], [12.182, -10.984, 16.831], [2.434, -2.542, 16.834], [9.746, -6.761, 16.83], [7.309, -2.54, 16.833], [9.854, -9.888, 16.872], [4.979, -9.889, 16.87], [7.417, -5.665, 16.866], [2.548, -5.666, 16.867], [7.414, -14.112, 16.868], [12.288, -5.668, 16.871], [12.29, -14.108, 16.871], [7.423, -11.059, 18.455], [2.548, -11.06, 18.458], [4.984, -6.842, 18.457], [12.294, -11.059, 18.456], [2.548, -2.618, 18.459], [9.857, -6.84, 18.455], [7.421, -2.619, 18.458], [5.961, -10.852, 19.104], [13.27, -15.067, 19.107], [3.522, -6.63, 19.103], [10.834, -10.849, 19.106], [1.086, -2.408, 19.107], [8.393, -6.631, 19.098], [5.958, -2.409, 19.104], [8.022, -12.487, 18.874], [3.143, -12.486, 18.886], [5.581, -8.268, 18.885], [12.893, -12.485, 18.885], [3.146, -4.045, 18.883], [10.455, -8.265, 18.884], [8.018, -4.046, 18.883], [7.437, -13.931, 18.48], [12.309, -5.49, 18.484], [5.003, -9.712, 18.484], [12.311, -13.928, 18.484], [2.567, -5.488, 18.48], [9.875, -9.71, 18.485], [7.436, -5.488, 18.479], [3.503, -9.892, 19.017], [10.811, -14.109, 19.016], [13.247, -9.886, 19.008], [8.375, -9.89, 19.016], [10.809, -5.669, 19.016], [5.937, -5.67, 19.012], [3.501, -1.447, 19.015], [16.475, -16.564, 22.329], [17.979, -19.815, 22.398], [21.519, -20.143, 22.409], [25.074, -20.478, 22.341], [19.459, -23.037, 22.416], [23.018, -23.39, 22.427], [14.408, -19.506, 22.385], [20.968, -26.282, 22.388], [24.518, -26.626, 22.424], [15.891, -22.72, 22.423], [20.027, -16.884, 22.406], [25.999, -29.867, 22.384], [17.385, -25.954, 22.357], [14.771, -15.318, 25.008], [16.27, -18.544, 25.023], [19.831, -18.884, 25.044], [23.406, -19.213, 25.03], [17.766, -21.8, 25.05], [21.329, -22.13, 25.054], [24.9, -22.447, 25.037], [19.258, -25.06, 25.035], [22.821, -25.384, 25.054], [26.385, -25.694, 25.052], [20.755, -28.299, 25.027], [24.328, -28.63, 25.045], [15.705, -24.738, 25.039], [16.487, -16.518, 27.572], [17.986, -19.764, 27.572], [21.547, -20.089, 27.572], [25.108, -20.414, 27.572], [19.486, -23.01, 27.572], [23.046, -23.335, 27.572], [14.426, -19.44, 27.572], [20.985, -26.257, 27.572], [24.546, -26.581, 27.572], [15.925, -22.686, 27.572], [20.048, -16.843, 27.572], [26.045, -29.827, 27.572], [17.424, -25.932, 27.572], [14.8, -15.328, 30.331], [16.3, -18.574, 30.331], [19.86, -18.899, 30.331], [23.421, -19.223, 30.331], [17.799, -21.82, 30.331], [21.36, -22.145, 30.331], [24.921, -22.47, 30.331], [19.298, -25.066, 30.331], [22.859, -25.391, 30.331], [26.42, -25.716, 30.331], [20.798, -28.312, 30.331], [24.358, -28.637, 30.331], [15.737, -24.742, 30.331]]}, "notes_on_the_results": {"warnings": ["To fit the cell, the film's area is enlarged by over 5%. The metal's surface energy is that strained film's. The comparison with measurements used unstrained ones, so it doesn't test this one.", "The work to part, the contact angle and any cap on the work of adhesion are the strained film's too. A thick film or a drop would shed the strain, and its values would need a less strained cell."]}, "run_times": ["search of a film's placings with PET-MAD (241 atoms): 69 s on 16 vCPUs (AMD EPYC).", "r²SCAN+rVV10 relaxation of a slab, 5 runs (52 to 241 atoms): 34 to 467 s each on 16 vCPUs (AMD EPYC, Intel Xeon).", "r²SCAN+rVV10 relaxation of a joined cell (241 atoms): 331 s on 32 vCPUs (AMD EPYC).", "r²SCAN+rVV10 relaxation of a bare slab, 2 runs (189 atoms): 233 to 239 s each on 16 vCPUs (AMD EPYC).", "r²SCAN+rVV10 relaxation of a bare film in the DFT code, 2 runs (52 atoms): 48 to 100 s each on 16 vCPUs (AMD EPYC, Intel Xeon).", "r²SCAN+rVV10 single point of a crystal (9 atoms): 11 s on 16 vCPUs (Intel Xeon).", "HSE06 single point of a crystal (9 atoms): 10 s on 16 vCPUs (AMD EPYC).", "r²SCAN+rVV10 single point of a joined cell (241 atoms): 169 s on 32 vCPUs (Intel Xeon).", "r²SCAN+rVV10 relaxation of a metal's crystal and slab, 2 runs (2 atoms): 9 to 21 s each on 16 vCPUs (AMD EPYC, Intel Xeon)."]}